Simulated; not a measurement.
{"molecule": "CHF2OCH3", "what": "The cross section and rate for the ionisation of difluoromethyl methyl ether by electrons, with its polarisability, in the gas", "formula": "C2H4F2O", "smiles": "COC(F)F", "about": "Each species is calculated as one molecule in vacuum, in its lowest form found. Molecules are chosen to fill series, and some have never been made.", "series": ["The ions of fluorinated dimethyl ethers, in the gas"], "method": {"structure": "The lowest form found of the neutral, a singlet, from starts that the learned potential OrbMol-v2 proposed. It was relaxed in ωB97X-D3(BJ), in PySCF.", "cross_section": "The binary-encounter-Bethe (BEB) model of Kim and Rudd (Phys. Rev. A 50, 3954), a formula with no fitted constant, on the binding and kinetic energies of Hartree–Fock orbitals from PySCF 2.15.1. Those are in def2-TZVP. The level with the largest share (97%) of the orbital that ωB97X-D3(BJ)'s ion lacks is moved to ωB97M-V's vertical ionisation energy, as is any that lies above that, and the others keep Hartree–Fock's energies, which are often too deep. The rates depend strongly on those levels, so they're rougher than the peak. It's the total over all the ions that a collision gives, but leaves out excitation followed by autoionisation. Orbitals of like energies are listed together.", "on_G₀W₀'s_levels": "The same sum, on ωB97X-D3(BJ)'s orbitals in that basis, with their binding energies from PySCF's G₀W₀ (density-fitted, by analytic continuation), and with no level moved. Each estimates a band of the photoelectron spectrum, without spin–orbit coupling, though beyond about 20 eV a real band often breaks up into satellites. Levels that DFT puts deeper than 40 eV only keep DFT's energies, and are marked so. A level's make-up is Löwdin's, in the free atoms' orbitals.", "dipole_and_polarisability": "ωB97M-V without its VV10 term, in PySCF, with all electrons in x2c-TZVPPall and diffuse functions. The polarisability is the electronic part alone, from the dipole in small static fields."}, "checks_against_measurements": ["On 13 measured peak cross sections of main-group molecules (etchants, CO2 and halides of Si, Ga, Ge and Sn), BEB on Hartree–Fock's levels is off by a mean of 1.54 Å² (20.6%), and it misses the limits that were set beforehand (20% in values, 50% in their differences, and 85% of those with the right sign). Its mean signed error is -9.8%, and its largest is 3.71 Å². Its differences between related molecules are 38% off, and 10 of the 11 that are clearly not zero have the right sign. On those 13, BEB on G₀W₀'s levels is off by 22.7%, and misses the limits too. On 7 more (alcohols, oxides of nitrogen and C2H2), which are too few to judge, the two are off by 12.5% and 20.6%, or 16.1% and 19.5% with a rough value for SiMe4.", "The rates, and the cross sections away from the peak, aren't checked.", "On 240 measured photoelectron bands up to 20 eV, of 50 small closed-shell molecules with no metal (matched in order), G₀W₀ is off by a mean of 0.24 eV (1.6%) and at most 1.0 eV, which passes the limit of 3% that was set beforehand. On 58 measured first bands of closed shells, many with heavy atoms, G₀W₀ is off by a mean of 0.15 eV (1.3%) and at most 0.5 eV, which passes the limit of 3% that was set beforehand. Radicals' aren't checked.", "On 16 measured polarisabilities (of hydrides, halides, three metallocenes and OsO4), ωB97M-V is off by a mean of 0.31 Å³ (3.6%), which passes the limit of 6% that was set beforehand, as do its trends. Its mean signed error is -2.2%, and its largest is 0.93 Å³. Its differences between related molecules are 11% off, and 23 of the 23 that are clearly not zero have the right sign."], "vertical_ionisation_energy_eV": {"ωB97M-V": 11.72, "PBE0-D3(BJ)": 11.57, "r²SCAN-D4": 11.38, "B2GP-PLYP-D3(BJ)": 11.86, "CCSD(T)": 11.91}, "Hartree–Fock_orbitals_[binding_eV,kinetic_eV,electrons]": [[13.4, 56.5, 2, "moved to the ionisation energy"], [14.4, 53.0, 2], [15.4, 57.0, 2], [16.9, 64.0, 2], [17.1, 56.1, 2], [17.3, 83.7, 2], [18.4, 73.9, 4], [20.8, 62.1, 2], [21.2, 72.4, 2], [21.7, 54.5, 2], [24.5, 62.2, 2], [27.4, 49.3, 2], [38.8, 73.1, 2], [43.6, 105.6, 2], [45.5, 93.0, 2], [309.5, 436.2, 4], [560.6, 794.4, 2], [716.0, 1013.4, 4]], "BEB_cross_section_Å²": {"12 eV": 0.017, "15 eV": 0.235, "20 eV": 1.15, "30 eV": 3.5, "50 eV": 6.16, "70 eV": 7.22, "100 eV": 7.64, "200 eV": 6.81, "500 eV": 4.38, "1000 eV": 2.76}, "its_peak": {"eV": 104, "Å²": 7.64}, "BEB_rate_coefficient_for_Maxwellian_electrons_m³_per_s": {"kT = 2 eV": {"value": 3.8e-17, "with_the_methods'_highest_and_lowest_ionisation_energies": [3.5e-17, 4.5e-17]}, "kT = 3 eV": {"value": 4.7e-16, "with_the_methods'_highest_and_lowest_ionisation_energies": [4.5e-16, 5.1e-16]}, "kT = 5 eV": {"value": 4.5e-15, "with_the_methods'_highest_and_lowest_ionisation_energies": [4.4e-15, 4.7e-15]}, "kT = 10 eV": {"value": 3.4e-14, "with_the_methods'_highest_and_lowest_ionisation_energies": [3.3e-14, 3.4e-14]}}, "on_G₀W₀'s_levels": {"G₀W₀_levels_[binding_eV,kinetic_eV,electrons,make-up]": [[12.1, 63.3, 2, "66% O 2p"], [13.4, 60.1, 2, "47% O 2p"], [14.2, 70.6, 2, "56% F 2p"], [15.0, 89.6, 2, "93% F 2p"], [15.4, 80.1, 2, "81% F 2p"], [15.8, 50.1, 2, "38% C 2p, 30% F 2p"], [16.3, 74.2, 2, "66% F 2p"], [16.7, 48.8, 2, "34% C 2p, 30% F 2p"], [19.0, 57.4, 2, "28% C 2p, 26% F 2p"], [19.3, 74.0, 2, "66% F 2p"], [19.7, 50.5, 2, "36% C 2p, 35% F 2p"], [22.2, 64.7, 2, "32% F 2p, 23% C 2s"], [24.8, 49.9, 2, "39% C 2s, 24% O 2p"], [33.3, 74.7, 2, "57% O 2s, 21% C 2p"], [37.6, 106.1, 2, "84% F 2s"], [39.6, 90.8, 2, "68% F 2s"], [283.2, 435.7, 4, "99% C 1s", "DFT's"], [524.1, 793.8, 2, "100% O 1s", "DFT's"], [674.1, 1012.8, 4, "100% F 1s", "DFT's"]], "BEB_cross_section_Å²": {"15 eV": 0.267, "20 eV": 1.55, "30 eV": 4.29, "50 eV": 7.2, "70 eV": 8.3, "100 eV": 8.68, "200 eV": 7.64, "500 eV": 4.88, "1000 eV": 3.06}, "its_peak": {"eV": 100, "Å²": 8.68}, "BEB_rate_coefficient_for_Maxwellian_electrons_m³_per_s": {"kT = 2 eV": 4.5e-17, "kT = 3 eV": 5.9e-16, "kT = 5 eV": 5.7e-15, "kT = 10 eV": 4.1e-14}, "agreement": "Its first level, at 12.05 eV, is 3% above ωB97M-V's vertical ionisation energy. Its peak is 14% above that on Hartree–Fock's levels, and its rate at kT = 3 eV is 25% above theirs."}, "in_ωB97M-V": {"dipole_moment_D": 1.19, "mean_polarisability_Å³": 5.05}, "atoms_in_ωB97X-D3(BJ)_Å": "C 0.000 0.000 0.000; O -1.031 -0.362 0.930; C -2.286 -0.033 0.566; F -2.424 1.312 0.374; F -2.640 -0.608 -0.620; H 0.020 1.081 -0.151; H 0.932 -0.327 0.456; H -0.146 -0.510 -0.954; H -2.981 -0.356 1.342", "run_times": ["ωB97X-D3(BJ) relaxations of a neutral species, with its vibrations, and its single points in four functionals and with spin–orbit coupling, and its ions at that structure, its Hartree–Fock orbitals and its dipole in small fields, in PySCF (9 atoms): 385 s on 4 vCPUs (AMD EPYC).", "ωB97X-D3(BJ) single points of a neutral and its cation, with the neutral's Hartree–Fock orbitals and G0W0 levels, in PySCF (9 atoms): 22 s on 4 vCPUs (AMD EPYC)."]}